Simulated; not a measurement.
{"formula": "SrLa2RhO6", "space_group": "P2_1/c", "property": "band gap", "method": {"name": "HSE06, without phonons or spin–orbit coupling", "program": "dft", "known_error": "In our one test on a magnet of a 4d or 5d metal HSE06's gap was about 2 eV wider than the measured one, and in 44 magnetic insulators of 3d metals it missed by 0.7 eV on average."}, "notes": ["The least direct gap is taken within one spin.", "An atomic sphere holds only a third to three quarters of a 4d or 5d ion's spin.", "Coordinates of k are in the reciprocal axes of the conventional cell.", "The remaining notes are on the crystal's structure and ground state.", "r²SCAN can choose the wrong magnetic order, or give one to a crystal that really has none."], "caution": "Some of these results are doubtful; see the notes after them.", "values": {"band_gap_eV": 1.72, "gap_type": "indirect", "valence_top_at": "zone-boundary point k = (0.5, 0, −1)", "conduction_bottom_at": "Γ", "least_direct_gap_eV": 1.82, "least_direct_gap_at": "zone-boundary point k = (0.5, 0, −1)", "sizes_of_the_largest_moments_within_atomic_spheres_μB": {"Rh": 0.6}}, "structure": {"cell": {"a": 5.721, "b": 6.115, "c": 10.142, "beta": 125.19}, "sites": [["La", "4e", 0.2246, 0.0586, 0.7463], ["Sr", "2a", 0, 0, 0], ["Rh", "2d", 0.5, 0, 0.5], ["O", "4e", 0.1647, 0.1754, 0.4466], ["O", "4e", 0.2498, 0.7209, 0.4193], ["O", "4e", 0.4077, 0.0632, 0.2808]], "relaxed_in": "r²SCAN", "starting_structure": "a guess, made by putting other elements into a known structure and scaling its cell"}, "ground_state": {"method": "r²SCAN", "program": "dft", "energy_above_hull_meV_per_atom": 68, "band_gap_eV": 0.25, "magnetic_order": "ferromagnetic"}, "notes_on_the_results": {"notes": ["Both edges belong to the minority spin.", "HSE06 can hold up moments and open a false gap in a compound of a 4d or 5d metal that is really a metal, as many ruthenates and molybdates are.", "The remaining notes are on the crystal's structure and ground state.", "The crystal's relaxation moved far from the starting structure.", "The ground state leaves out spin–orbit coupling, which is strong on Rh, and can change or remove the moments, and with them the order and any gap."]}, "run_times": {"this_property": ["HSE06 single point with band energies, 2 runs (20 atoms, 24 k-points, spin-polarised): 5.4 min (bands at 3 k-points) and 10 min (bands at 5 k-points) on 16 vCPUs (Intel Xeon)."]}}